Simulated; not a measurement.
{"formula": "BaAg2GeSeS3", "space_group": "Cm", "property": "Raman spectrum", "method": {"name": "harmonic modes at Γ, from force constants by displacements in r²SCAN+rVV10, and Born charges and Raman tensors by perturbation theory in r²SCAN, with Placzek's formula for a powder's areas at 532 nm and 300 K, off resonance", "program": "The DFT code, with our own scripts for the modes, their symmetries and their areas", "known_error": "In our tests on 40 insulators, half of 110 measured Raman lines were met within 1.4%, and nine in ten within 7%; the line of largest area was the one that is measured strongest in 8 of 10 crystals (whose spectra we took from memory), and no efficiency was set against a measured one."}, "notes": ["Strongest means of largest area. Widths aren't calculated, and a narrow line may stand taller.", "A mode whose frequency is imaginary or zero has no Raman strength.", "Only a few kinds of bond are examined in naming a mode's motion, so it may also stretch others.", "A negative frequency is an imaginary one.", "Stability away from Γ wasn't calculated.", "The remaining notes are on the crystal's structure and ground state.", "r²SCAN+rVV10 puts Cu's and Ag's filled d levels too high, so such a compound's gap is typically 0.6 to 1.1 eV too narrow, and can close."], "caution": "Some of these results are doubtful; see the notes after them.", "values": {"lines_allowed_by_symmetry": 21, "strongest_line_cm-1": 368, "strongest_line_percent_of_area": 31, "strongest_line_efficiency_1e-9_per_cm_per_sr": 1500, "total_efficiency_1e-9_per_cm_per_sr": 4800, "lines": [{"frequency_cm-1": -16, "symmetry": "A″", "area_percent_of_strongest": null, "kinetic_energy_and_motion": "Ag 99%"}, {"frequency_cm-1": 43, "symmetry": "A′", "area_percent_of_strongest": null, "kinetic_energy_and_motion": "Ag 41%, Ba 31%, Se 19%"}, {"frequency_cm-1": 47, "symmetry": "A″", "area_percent_of_strongest": null, "kinetic_energy_and_motion": "Ba 48%, Ag 30%"}, {"frequency_cm-1": 53, "symmetry": "A′", "area_percent_of_strongest": 10, "kinetic_energy_and_motion": "Ag 59%, Ba 27%"}, {"frequency_cm-1": 80, "symmetry": "A″", "area_percent_of_strongest": "<1", "kinetic_energy_and_motion": "Ag 83%"}, {"frequency_cm-1": 81, "symmetry": "A′", "area_percent_of_strongest": "<1", "kinetic_energy_and_motion": "Ag 67%"}, {"frequency_cm-1": 104, "symmetry": "A′", "area_percent_of_strongest": "<1", "kinetic_energy_and_motion": "Ba 39%, Ge 18%"}, {"frequency_cm-1": 117, "symmetry": "A″", "area_percent_of_strongest": "<1", "kinetic_energy_and_motion": "Ge 29%, Ag 26%, S 23%"}, {"frequency_cm-1": 120, "symmetry": "A′", "area_percent_of_strongest": 1, "kinetic_energy_and_motion": "Ba 41%, Se 19%, Ge 17%"}, {"frequency_cm-1": 138, "symmetry": "A′", "area_percent_of_strongest": 2, "kinetic_energy_and_motion": "Se 42%, Ag 23%, S 16%"}, {"frequency_cm-1": 155, "symmetry": "A″", "area_percent_of_strongest": 9, "kinetic_energy_and_motion": "Se 47%, S 33%"}, {"frequency_cm-1": 167, "symmetry": "A″", "area_percent_of_strongest": 7, "kinetic_energy_and_motion": "S 51%, Se 28%"}, {"frequency_cm-1": 168, "symmetry": "A′", "area_percent_of_strongest": 5, "kinetic_energy_and_motion": "S 87%"}, {"frequency_cm-1": 203, "symmetry": "A′", "area_percent_of_strongest": 13, "kinetic_energy_and_motion": "S 71%, Ge 20%"}, {"frequency_cm-1": 216, "symmetry": "A″", "area_percent_of_strongest": 18, "kinetic_energy_and_motion": "S 100%"}, {"frequency_cm-1": 233, "symmetry": "A′", "area_percent_of_strongest": 25, "kinetic_energy_and_motion": "S 80%"}, {"frequency_cm-1": 250, "symmetry": "A″", "area_percent_of_strongest": 27, "kinetic_energy_and_motion": "S 87%"}, {"frequency_cm-1": 267, "symmetry": "A′", "area_percent_of_strongest": 85, "kinetic_energy_and_motion": "Se 51%, Ge 40%; stretches Ge–Se"}, {"frequency_cm-1": 368, "symmetry": "A′", "area_percent_of_strongest": 100, "kinetic_energy_and_motion": "S 87%; stretches Ge–S"}, {"frequency_cm-1": 384, "symmetry": "A′", "area_percent_of_strongest": 8, "kinetic_energy_and_motion": "S 72%, Ge 28%; stretches Ge–S"}, {"frequency_cm-1": 391, "symmetry": "A″", "area_percent_of_strongest": 4, "kinetic_energy_and_motion": "S 70%, Ge 29%; stretches Ge–S"}], "optical_modes_by_where_symmetry_allows_them": {"Raman and infrared": "12A′ + 9A″"}, "mean_electronic_permittivity": 6.35}, "structure": {"cell": {"a": 8.077, "b": 9.672, "c": 6.331, "beta": 129.19}, "sites": [["Ag", "4b", 0, 0.2428, 0], ["Ba", "2a", 0.5018, 0, 0.487], ["Ge", "2a", 0.0178, 0, 0.51], ["Se", "2a", 0.6597, 0, 0.1103], ["S", "2a", 0.0416, 0, 0.8787], ["S", "4b", 0.1689, 0.1897, 0.5043]], "relaxed_in": "r²SCAN+rVV10", "starting_structure": "a calculated one from the Open Quantum Materials Database"}, "ground_state": {"method": "r²SCAN+rVV10", "program": "dft", "energy_above_hull_meV_per_atom": 5, "magnetic_order": "none"}, "notes_on_the_results": {"notes": ["Its lines under 50 cm⁻¹ aren't counted among the strongest, in the shares or in the efficiencies. They lie close to the laser's own line, and their areas go nearly as the inverse square of an unsure frequency. As calculated, and in percent of the strongest line above 50 cm⁻¹, those areas are 5 at 43 and under 1 at 47 cm⁻¹.", "The line at 267 cm⁻¹ is 85% as strong as the strongest, so a small error could make them change places.", "In the vibration at 368 cm⁻¹, with the largest move of an atom taken as 0.1 Å, the first-order changes of length include +0.05 to +0.12 Å for Ge–S (2.22 Å long), −0.04 Å for Ge–Se (2.35 Å long), −0.04 to −0.02 Å for Ag–S (2.56 to 2.61 Å long, and changing most at 2.61) and −0.06 to +0.01 Å for Ba–S (3.25 to 3.39 Å long, and changing most at 3.26).", "For the three strongest lines above 50 cm⁻¹, the sites with at least 15% of the kinetic energy are: S2 (76%) in the A′ line at 368 cm⁻¹; Se (51%) and Ge (40%) in the A′ line at 267 cm⁻¹; S1 (86%) in the A″ line at 250 cm⁻¹. An element's sites are numbered in the structure's order.", "With a least direct gap of only 1.23 eV in r²SCAN+rVV10, the Raman strengths are rough, and in our test a gap of 1.2 eV gave ZnO the wrong strongest line. They grow fast as a gap narrows, so any error in the gap shows in them, and a laser of 2.33 eV that is near the real gap, or above it, gives other strengths, by resonance.", "The lowest frequency is too near zero to tell whether the crystal would distort, since for such a vibration a real one under 20 cm⁻¹ can't be told from an imaginary one.", "Polar modes are given at their transverse frequencies, with only the Raman area that is scattered within about 15 cm⁻¹ of those. Their longitudinal and oblique waves scatter at other frequencies, up to 410 cm⁻¹, and are left out of the lines, the total and the shares."]}, "run_times": {"this_property": ["r²SCAN+rVV10 finite-difference Γ-point phonons with their ground state (8 atoms, 5×5×5 k-mesh): 2.1 min on 16 vCPUs (Intel Xeon).", "r²SCAN DFPT permittivity and Born charges with their ground state (8 atoms, 5×5×5 k-mesh, further k-points of its own for the field's response): 26 s on 16 vCPUs (AMD EPYC).", "r²SCAN DFPT Raman tensors and χ⁽²⁾ with their ground state (8 atoms, 4×4×4 k-mesh, 7×7×7 k-mesh for the density and further k-points of its own for the field's response): 3.5 min on 16 vCPUs (AMD EPYC).", "Together these used 98 vCPU-minutes."]}}